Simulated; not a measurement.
{"formula": "HgSbAs", "space_group": "P3m1", "property": "electric field gradients and quadrupole couplings", "method": {"name": "r²SCAN+rVV10", "program": "dft", "known_error": "These runs use's own PAW data, which differ from the ground state's."}, "notes": ["The gradients are for atoms at rest. Vzz is the tensor's principal value of largest size. A coupling is the size of eQVzz/h, for the isotope's tabulated quadrupole moment Q (Stone, IAEA, INDC(NDS)-0833, 2021).", "Spin–orbit coupling is left out, which can move the gradients at and beside Hg and Sb. In our tests it moved some heavy elements' by next to nothing, and Bi's in Bi₂Se₃ by over half.", "We haven't compared a gradient at Hg with measurement, so the known error doesn't cover it."], "caution": "Some of these results are doubtful; see the notes after them.", "values": {"sites": {"Hg": {"Vzz_1e21_V_per_m2": -8.85, "asymmetry": 0.0, "Vzz_axis": "along c", "isotope": "201Hg", "quadrupole_coupling_size_MHz": 82.8, "highest_NQR_line_MHz": 41.4}, "Sb": {"Vzz_1e21_V_per_m2": -4.54, "asymmetry": 0.0, "isotope": "121Sb", "quadrupole_coupling_size_MHz": 59.7, "highest_NQR_line_MHz": 17.9}, "As": {"Vzz_1e21_V_per_m2": -0.65, "asymmetry": 0.0, "isotope": "75As", "quadrupole_coupling_size_MHz": 4.87, "highest_NQR_line_MHz": 2.43}}}, "structure": {"cell": {"a": 3.986, "c": 5.601}, "sites": [["Hg", "1a", 0, 0, 0], ["Sb", "1b", "1/3", "2/3", 0.383], ["As", "1c", "2/3", "1/3", 0.6501]], "relaxed_in": "r²SCAN+rVV10", "starting_structure": "a calculated one from the Alexandria database"}, "ground_state": {"method": "r²SCAN+rVV10", "program": "dft", "energy_above_hull_meV_per_atom": 59, "magnetic_order": "none"}, "notes_on_the_results": {"notes": ["At Sb and As, a coarser mesh of k-points may change the gradient by up to a quarter, or by 0.04 × 10²¹ V/m² where it is small."]}, "run_times": {"this_property": ["r²SCAN+rVV10 single point with electric field gradients (3 atoms, 15,360 k-points): 2.5 min on 4 vCPUs (Intel Xeon).", "r²SCAN+rVV10 single point with electric field gradients on a coarser k-mesh as a check (3 atoms, 6,480 k-points): 49 s on 4 vCPUs (Intel Xeon).", "Together these used 13 vCPU-minutes."]}}